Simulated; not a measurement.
{"formula": "CdTi(PO4)2", "space_group": "C2/m", "property": "effective masses", "method": {"name": "r²SCAN without spin–orbit coupling or phonons, as the bare bands' conductivity masses, averaged over each edge's carriers at 300 K", "program": "The DFT code and BoltzTraP2 26.3.1"}, "notes": ["A carrier's mass is the harmonic mean over directions.", "The distance to the next band is the least at one k-point, among the states within 0.1 eV of the edge.", "Coordinates of k are in the reciprocal axes of the conventional cell.", "The remaining notes are on the crystal's structure and ground state.", "The gap in r²SCAN is typically 20 to 30% too narrow, by our tests."], "caution": "Some of these results are doubtful; see the notes after them.", "structure": {"cell": {"a": 8.04, "b": 5.263, "c": 6.865, "beta": 91.92}, "sites": [["Cd", "2a", 0, 0, 0], ["Ti", "2c", 0, 0, 0.5], ["P", "4i", 0.3482, 0, 0.2696], ["O", "4i", 0.2264, 0, 0.4374], ["O", "4i", 0.2645, 0, 0.0708], ["O", "8j", 0.0396, 0.2599, 0.706]], "relaxed_in": "r²SCAN", "starting_structure": "a calculated one from the Alexandria database"}, "values": {"electron_mass_mₑ": 3.6, "electron_masses_by_direction_mₑ": {"along b": 1.4, "at 13° from the normal to the ab plane": 14, "at 13° from a": 36}, "electron_density_of_states_mass_mₑ": 6.4, "effective_density_of_conduction_states_at_300_K_per_cm3": 4e+20, "conduction_bottom_at": "Γ", "distance_to_the_next_conduction_band_eV": 0.21, "hole_mass_mₑ": 2.4, "hole_masses_by_direction_mₑ": {"along b": 1.3, "at 17° from [101]": 2.9, "at 8° from [10−1]": 6.8}, "hole_density_of_states_mass_mₑ": 2.8, "effective_density_of_valence_states_at_300_K_per_cm3": 1.2e+20, "valence_top_at": "zone-boundary point k = (1, 0, 0)", "distance_to_the_next_valence_band_eV": 0.39}, "ground_state": {"method": "r²SCAN", "program": "dft", "energy_above_hull_meV_per_atom": 5, "magnetic_order": "none"}, "notes_on_the_results": {"on_the_method": {"known_error": "We have no test on bands as narrow as its electrons', whose masses depend strongly on the functional, and whose real carriers often hop as small polarons, while in our tests the holes' masses of nine semiconductors were 13% off HSE06's."}}, "run_times": {"this_property": ["r²SCAN single point with band energies (12 atoms, 60 k-points, bands at 105 k-points): 13 s on 4 vCPUs (Intel Xeon).", "r²SCAN single point with band energies, 4 runs (12 atoms, 60 k-points): from 10 s (bands at 289 k-points) to 28 s (bands at 320 k-points) on 16 vCPUs (Intel Xeon), summing to 83 s.", "BoltzTraP2, band interpolation and Boltzmann transport (12 atoms, 4 bands, 611 irreducible k-points): 9 s on 4 vCPUs (Intel Xeon).", "Together these used 24 vCPU-minutes."]}}